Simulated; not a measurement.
{"material": "amorphous Si₅₈La₄₂ oxide", "family": "optical oxide films and glasses", "design": {"base": "La", "second": "Si", "second_percent": 58, "third": null, "third_percent": 0, "fourth": null, "fourth_percent": 0}, "nominal_atomic_percent": {"La": 15.05, "O": 64.16, "Si": 20.79}, "method": "One cell of this glass, which learned potentials quenched from the melt and DFT then relaxed. One cell's values scatter about the glass's. Springs kept the hot anions from pairing. So fast a quench leaves more disorder than a real glass has, and the composition may really crystallise or unmix. VASP then calculated the cells in r²SCAN+rVV10 at one k-point, without spin. A cell counts as relaxed if no force is over 0.15 eV/Å. A learned potential proposes how the ions follow a strain or a field, and directions in which it slides are pinned. That can leave one cell's modulus a fifth too high. The moduli are Voigt's averages, an upper bound. Neighbours are counted within 1.32 times the cation's usual distance to its three nearest anions, and their means are over the cations. The mean bond length averages each kind of bond's median. The formation energy is from the elements' crystals and molecules, whose runs had their own cutoff and k-meshes, with no correction. The electrons' responses are plain r²SCAN's. The spectrum is of independent electrons on a finer mesh, with the empty bands raised by HSE06's shift. Tauc's line is fitted where α is 30,000 to 200,000 per cm, and no gap is given where it ends well below the cells' lowest transitions. The index is at 633 nm, from ε∞ in a finite field, with that spectrum's dispersion.", "check_against_measurements": {"summary": "Against measurements on dense films and bulk glasses of oxides and oxynitrides, this method's mean error, and its root-mean-square error in a change, were: density 1% low and 5% (45 cases); Young's modulus 18% low and 21% (29 cases); index 1% high and 3% (34 cases); dielectric constant κ 3% low and 37% (76 cases); Tauc gap 13% low and 23% (31 cases, and 1 with no value). Over amorphous materials of all sorts, they were 1% high and 2% for 50 bond lengths, and 1% high and 13% for 53 coordination numbers. No formation energy or thermal conductivity was compared.", "properties": {"density": {"bar": "met", "least_change_taken_as_resolved": "12%"}, "Young's modulus": {"bar": "missed, with an error in a change of 21% (23% among films), against a bar of 11% and 64% for predicting no change", "least_change_taken_as_resolved": "26%"}, "refractive index": {"bar": "missed, with an error in a change of 4.1% among films, against a bar of 3.5% and 19% for predicting no change", "least_change_taken_as_resolved": "7%"}, "dielectric constant κ": {"bar": "missed, with an error in a change of 37% (45% among films), against a bar of 15% and 90% for predicting no change", "least_change_taken_as_resolved": "57%"}, "Tauc gap": {"bar": "missed, with an error in a change of 23%, against a bar of 9% and 39% for predicting no change", "least_change_taken_as_resolved": "26%"}, "mean bond length": {"bar": "missed, with an error in a change of 2.7% among films, against a bar of 2% and 22% for predicting no change", "least_change_taken_as_resolved": "4%"}, "mean coordination number": {"bar": "missed, with an error in a change of 13% (15% among films), against a bar of 10% and 69% for predicting no change", "least_change_taken_as_resolved": "17%"}}}, "atoms_in_the_cell": {"La": 16, "O": 66, "Si": 21}, "density_g_per_cm3": 4.506, "youngs_modulus_gpa": 84.098, "mean_coordination": 5.541, "mean_bond_length_angstrom": 2.144, "formation_energy_ev_per_atom": -3.394, "bulk_modulus_gpa": 72.217, "shear_modulus_gpa": 32.199, "failures": [], "structure_from_the_learned_potential": {"cubic_cell_side_angstrom": 11.274, "positions_angstrom": {"La": [[2.175, 10.626, 7.484], [2.041, 3.289, 0.353], [2.415, 4.012, 7.756], [8.408, 4.354, 5.93], [6.227, 7.794, 0.921], [3.686, 10.655, 0.674], [0.229, 10.64, 2.664], [0.026, 6.539, 1.803], [10.85, 1.372, 5.841], [5.922, 1.735, 6.241], [2.593, 7.158, 4.938], [7.274, 10.784, 9.516], [1.897, 7.386, 9.893], [9.029, 6.244, 9.965], [6.139, 3.09, 10.518], [6.598, 8.801, 5.963]], "O": [[7.078, 11.067, 5.242], [8.977, 3.175, 1.952], [5.703, 7.584, 8.483], [5.057, 6.895, 5.601], [8.065, 5.117, 3.522], [10.426, 7.991, 7.988], [4.342, 3.816, 0.623], [1.163, 1.571, 7.728], [6.07, 4.178, 5.495], [3.179, 1.574, 1.716], [9.768, 5.492, 7.636], [3.338, 0.201, 9.549], [0.083, 4.159, 1.438], [8.444, 4.007, 9.803], [8.086, 10.56, 0.835], [8.74, 5.767, 1.1], [11.194, 1.559, 1.797], [11.251, 6.852, 5.813], [2.526, 7.402, 2.726], [7.287, 0.759, 2.839], [3.754, 1.512, 7.225], [9.663, 7.079, 3.719], [9.619, 0.115, 4.122], [8.309, 9.576, 7.752], [8.201, 2.094, 5.002], [3.636, 5.88, 9.22], [5.563, 10.029, 7.711], [8.18, 1.524, 9.904], [1.201, 5.425, 3.89], [2.127, 2.955, 3.658], [7.082, 7.694, 3.154], [5.36, 9.46, 10.274], [0.832, 3.602, 5.932], [1.116, 6.141, 7.982], [6.007, 0.88, 0.454], [10.81, 3.263, 3.837], [1.223, 10.294, 0.497], [2.236, 5.769, 0.713], [2.645, 10.384, 2.878], [5.734, 1.337, 8.812], [3.751, 2.836, 9.538], [0.865, 3.396, 9.601], [4.623, 5.885, 2.159], [0.326, 0.883, 10.138], [8.204, 8.338, 10.939], [7.832, 6.673, 5.526], [10.804, 10.584, 7.14], [6.169, 5.759, 10.281], [10.046, 10.142, 10.545], [5.577, 5.147, 7.703], [3.849, 7.838, 0.521], [3.9, 0.995, 4.267], [1.449, 0.183, 4.962], [3.422, 9.763, 5.409], [10.115, 2.316, 8.294], [5.732, 9.99, 1.848], [3.51, 4.965, 5.938], [10.1, 8.896, 1.628], [4.656, 3.297, 3.179], [6.622, 4.2, 1.594], [3.349, 8.737, 8.474], [1.028, 9.646, 9.289], [7.708, 2.801, 7.579], [9.532, 8.847, 5.647], [11.057, 6.808, 10.816], [0.504, 8.595, 4.058]], "Si": [[9.803, 9.336, 7.221], [8.056, 6.725, 3.93], [5.219, 6.085, 9.008], [4.896, 8.996, 8.775], [8.638, 2.685, 8.909], [9.184, 9.389, 0.435], [5.029, 4.302, 1.965], [6.752, 11.223, 1.55], [10.953, 6.538, 7.386], [0.362, 10.542, 10.427], [10.582, 2.96, 2.199], [1.001, 3.921, 4.363], [5.094, 5.338, 6.105], [8.168, 4.566, 1.977], [2.895, 10.894, 4.377], [10.553, 7.926, 4.794], [3.461, 2.163, 3.184], [4.1, 1.415, 8.824], [3.285, 6.694, 1.522], [8.095, 0.636, 4.254], [0.297, 2.02, 9.001]]}}, "structure_relaxed_by_dft": {"cubic_cell_side_angstrom": 11.255, "positions_angstrom": {"La": [[2.175, 10.616, 7.474], [2.021, 3.267, 0.364], [2.413, 4.004, 7.744], [8.386, 4.33, 5.936], [6.217, 7.764, 0.927], [3.688, 10.624, 0.668], [0.244, 10.616, 2.654], [0.028, 6.539, 1.809], [10.849, 1.364, 5.82], [5.917, 1.698, 6.245], [2.599, 7.141, 4.922], [7.264, 10.756, 9.525], [1.892, 7.371, 9.868], [9.02, 6.23, 9.957], [6.127, 3.075, 10.511], [6.58, 8.767, 5.96]], "O": [[7.072, 11.035, 5.236], [8.948, 3.158, 1.93], [5.695, 7.583, 8.405], [5.059, 6.862, 5.559], [8.063, 5.095, 3.525], [10.396, 7.97, 7.981], [4.317, 3.824, 0.623], [1.173, 1.584, 7.713], [6.055, 4.13, 5.476], [3.172, 1.568, 1.71], [9.751, 5.466, 7.628], [3.326, 0.207, 9.549], [0.073, 4.164, 1.433], [8.429, 4.002, 9.8], [8.091, 10.564, 0.856], [8.711, 5.773, 1.104], [11.191, 1.557, 1.778], [11.235, 6.844, 5.803], [2.488, 7.411, 2.71], [7.271, 0.78, 2.854], [3.759, 1.507, 7.216], [9.644, 7.073, 3.712], [9.618, 0.094, 4.103], [8.297, 9.573, 7.759], [8.239, 2.068, 5.037], [3.644, 5.88, 9.185], [5.551, 10.042, 7.686], [8.177, 1.513, 9.903], [1.195, 5.422, 3.879], [2.108, 2.941, 3.648], [7.062, 7.667, 3.154], [5.346, 9.429, 10.245], [0.815, 3.604, 5.926], [1.122, 6.133, 7.965], [5.997, 0.891, 0.461], [10.78, 3.257, 3.823], [1.228, 10.26, 0.486], [2.222, 5.767, 0.704], [2.661, 10.361, 2.868], [5.727, 1.331, 8.823], [3.743, 2.844, 9.524], [0.852, 3.401, 9.59], [4.598, 5.893, 2.166], [0.323, 0.881, 10.112], [8.178, 8.336, 10.926], [7.825, 6.648, 5.535], [10.799, 10.571, 7.131], [6.18, 5.794, 10.251], [10.025, 10.131, 10.528], [5.591, 5.135, 7.672], [3.836, 7.847, 0.515], [3.904, 0.991, 4.266], [1.454, 0.182, 4.948], [3.42, 9.737, 5.41], [10.089, 2.31, 8.262], [5.733, 9.971, 1.844], [3.499, 4.944, 5.921], [10.092, 8.882, 1.633], [4.634, 3.305, 3.183], [6.598, 4.207, 1.595], [3.338, 8.722, 8.435], [1.025, 9.62, 9.26], [7.664, 2.8, 7.59], [9.507, 8.834, 5.646], [11.041, 6.819, 10.801], [0.508, 8.596, 4.061]], "Si": [[9.788, 9.326, 7.219], [8.043, 6.704, 3.934], [5.228, 6.088, 8.969], [4.886, 8.99, 8.736], [8.62, 2.677, 8.902], [9.167, 9.381, 0.444], [5.006, 4.307, 1.967], [6.747, 11.217, 1.562], [10.933, 6.521, 7.372], [0.362, 10.519, 10.4], [10.557, 2.952, 2.183], [0.99, 3.916, 4.352], [5.09, 5.305, 6.073], [8.148, 4.557, 1.975], [2.902, 10.868, 4.369], [10.532, 7.921, 4.787], [3.452, 2.158, 3.183], [4.095, 1.417, 8.821], [3.264, 6.701, 1.516], [8.098, 0.627, 4.256], [0.29, 2.024, 8.979]]}}, "run_times": ["melt and quench on the learned potential PET-MAD-S 1.6 (with VASP's single points, to correct its pressure), 6 runs (98 to 103 atoms): 3,628 to 8,494 s each on 4 vCPUs (AMD EPYC, Intel Xeon).", "r²SCAN+rVV10 relaxation in VASP, 6 runs (98 to 103 atoms): 491 to 2,047 s each on 16 vCPUs (AMD EPYC, Intel Xeon).", "r²SCAN response to a field in VASP, 4 runs (98 to 103 atoms): 1,846 to 2,740 s each on 16 vCPUs (AMD EPYC).", "r²SCAN response to a field in VASP (again, by damped steps, as the Born charges had missed their sum rule), 2 runs (103 atoms): 3,635 to 4,974 s each on 16 vCPUs (AMD EPYC).", "r²SCAN+rVV10 force constants in VASP, 4 runs (98 to 103 atoms): 708 to 1,184 s each on 16 vCPUs (AMD EPYC).", "r²SCAN+rVV10 elastic constants in VASP, 6 runs (98 to 103 atoms): 989 to 3,059 s each on 16 vCPUs (AMD EPYC, Intel Xeon).", "HSE06 levels in VASP, 4 runs (98 to 103 atoms): 315 to 421 s each on 16 vCPUs (AMD EPYC).", "r²SCAN optical spectrum in VASP, 4 runs (98 to 103 atoms): 647 to 1,356 s each on 16 vCPUs (AMD EPYC)."]}